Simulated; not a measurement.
{"material": "amorphous SiO₂/largely crystalline HfO₂ with an oxide layer of 75% Mo and 25% Tc", "family": "dipole layers between amorphous silica and largely crystalline hafnia", "design": {"dopant": "Tc", "codopant": "Mo", "share": 75}, "added_cations_1e14_per_cm2": {"Mo": 5.44, "Tc": 1.81}, "method": "Learned potentials made this structure. NEP89 quenched the two films, and PET-MAD relaxed them, and then, with every mass set to 25 u, melted the middle of the stack at 5000 K, held it at 3200 K for 4.5 ps, cooled it to 1400 K in 9 ps and then to 100 K, and relaxed it. r²SCAN at 500 eV (PAW, Γ point, dipole correction) then relaxed it for up to 12 steps, towards 0.12 eV/Å. Atoms tagged 0 stayed where the potentials put them, and those tagged 2 moved as one body. The undoped stacks' and crystalline oxides' values were calculated beforehand in the DFT code, with the same PAW files. A threshold shift is the vacuum step of a blank, which is the same stack with a layer of HfO₂, less this stack's. In trials with Tc alone, no chain of bonds joined the silica to the hafnia in 8 of 11 cells. The shift of such a cell is that of two separate faces with the oxide between them, and not of a bonded gate stack.", "check_against_measurements": "This method missed its check: for six elements, differences between mean shifts were 0.32 V off, where 0.25 was allowed and predicting no change gives 0.44. That supports a large change's direction, and not its size. The other quantities are unchecked. No measured shift was compared for Mo. No measured shift was compared for Tc.", "limits": "There is no silicon channel, gate metal or fixed charge, and the layer was put at the interface by hand. The potentials have no explicit long-range electrostatics. PET-MAD's energies favour large dipoles more than r²SCAN's do, so it probably exaggerates differences between layers. The slab's free faces can set its gap. The melt's height is fixed by an assumed volume for each oxide, which the added thickness mostly repeats.", "note": "This is one small glass. Its step scatters from glass to glass by 0.6 to 1.2 V, depending on the layer, so only the mean of many is a prediction. A state's shares are as the DFT code divides it among the atoms, and another division would give other shares.", "zero_of_the_shifts": "The blank only adds HfO₂ to HfO₂, which should shift nothing, yet its vacuum step lies 0.26 ± 0.05 V from that of the stack with no layer, for an unknown cause. So the zero of these shifts is unsure by about that much, and those from the blank were mostly more negative than the measured ones.", "r2SCAN": {"vacuum_step_hafnia_less_silica_eV": -1.708, "slab_gap_eV": 1.951, "highest_filled_state_shares": {"O": 0.96, "Si": 0.04, "Hf": 0.0, "Tc": 0.0, "Mo": 0.0}, "lowest_empty_state_shares": {"O": 0.48, "Si": 0.0, "Hf": 0.02, "Tc": 0.48, "Mo": 0.01}, "threshold_shift_V": 0.701, "largest_force_left_eV_per_angstrom": 0.532, "dopants": {"Mo": {"effective_coordination_number": 4.05, "oxygen_bond_angstrom": 1.798, "share_of_its_oxygens_on_Si": 0.21, "share_of_its_oxygens_on_Hf": 0.46}, "Tc": {"effective_coordination_number": 3.73, "oxygen_bond_angstrom": 1.728, "share_of_its_oxygens_on_Si": 0.0, "share_of_its_oxygens_on_Hf": 0.43}}, "Si_O_Si_bridges": 46, "oxygens_on_one_Si": 5, "O_O_bonds": 0}, "structure_from_the_learned_potentials": {"cell_angstrom": [10.5, 10.5, 31.0], "elements": "O Si O Si O O O O O O Si O Si O O O O Si O Si O O O Si O O Si O O O O Si Si Si O O Si O Si O O O O O O O Si Si Si O Si O Si Si O Si O O O O Si O Si Si O O O O O O Si O O Hf O O Hf Hf Hf Hf O Hf O O Hf O Hf Hf Hf Hf O Hf O O O Hf O O Hf Hf O O O O O O O O O O O Hf Hf O O O O O Hf O Hf Hf O Hf Hf O O O Hf O O O O O O O Hf O O O O O O O O O O O O O Tc O O Mo O Mo O Mo O O O O O Mo Mo Tc O O O O O O O Mo O O O", "tags": "011100111010010010100100011001100000111000110001110100000111101111111011211212222112122221111221122112222122121211212221211211122221121111121211111111111111111111111111111111111", "positions_angstrom": [[3.092, 1.121, 7.466], [9.974, 8.709, 11.36], [5.388, 5.904, 9.582], [4.308, 1.147, 12.744], [2.183, 6.984, 5.674], [3.866, 6.94, 7.715], [1.685, 2.426, 9.149], [10.104, 8.257, 9.786], [0.675, 1.438, 11.345], [9.058, 6.115, 8.384], [1.678, 0.19, 11.173], [5.565, 9.463, 7.307], [1.804, 0.98, 8.431], [0.048, 5.811, 10.4], [3.583, 2.873, 5.652], [0.832, 9.074, 6.313], [9.846, 3.229, 10.041], [8.568, 6.41, 6.873], [1.933, 10.359, 9.588], [7.041, 9.083, 7.869], [3.903, 4.361, 7.949], [9.844, 7.469, 12.374], [1.005, 6.893, 7.986], [4.42, 4.039, 6.434], [9.868, 6.897, 5.984], [5.904, 8.631, 11.842], [5.024, 4.05, 12.667], [9.535, 0.22, 5.305], [8.294, 2.97, 7.934], [7.538, 1.887, 10.192], [3.115, 0.508, 11.839], [8.001, 0.454, 5.838], [0.483, 0.132, 6.04], [3.167, 1.306, 5.861], [6.786, 10.088, 5.1], [8.024, 4.979, 6.251], [2.484, 5.181, 11.514], [7.56, 6.999, 10.66], [6.647, 5.645, 10.566], [7.524, 7.674, 7.115], [7.779, 2.079, 5.659], [0.487, 0.898, 7.486], [6.884, 9.146, 9.445], [9.342, 4.947, 12.639], [7.997, 10.326, 7.367], [5.934, 3.531, 6.641], [3.774, 6.914, 6.071], [8.336, 3.156, 9.523], [0.82, 2.783, 10.459], [0.823, 9.478, 11.809], [7.532, 3.424, 6.583], [3.803, 5.06, 12.398], [3.947, 5.738, 8.822], [5.308, 9.598, 5.71], [4.627, 8.132, 5.359], [0.841, 7.464, 6.462], [4.285, 0.281, 5.293], [8.497, 9.404, 11.481], [4.142, 2.646, 13.237], [8.462, 3.955, 15.074], [6.665, 2.153, 11.517], [4.343, 5.45, 5.607], [10.336, 6.774, 9.137], [7.238, 8.558, 10.88], [7.58, 4.501, 9.943], [1.456, 6.019, 12.456], [1.709, 3.782, 11.325], [2.849, 5.779, 10.024], [5.804, 0.876, 12.062], [1.712, 0.873, 5.228], [10.393, 6.001, 12.021], [5.483, 3.238, 11.265], [3.722, 3.133, 23.894], [4.858, 6.661, 21.666], [5.148, 4.86, 22.388], [8.923, 8.38, 25.848], [1.419, 6.754, 21.618], [10.22, 3.128, 25.476], [2.308, 8.381, 24.375], [4.972, 3.129, 25.478], [6.443, 10.129, 24.086], [9.702, 10.072, 21.876], [5.018, 5.144, 19.806], [8.972, 6.628, 23.89], [3.31, 10.159, 21.772], [8.922, 1.382, 25.848], [10.219, 6.628, 25.476], [10.221, 10.128, 25.477], [7.556, 1.379, 24.372], [2.606, 6.852, 18.475], [2.359, 8.393, 22.342], [8.76, 3.014, 21.669], [6.596, 8.716, 14.626], [8.972, 10.128, 23.891], [3.674, 8.382, 25.851], [6.535, 10.049, 21.42], [7.799, 6.379, 14.357], [3.673, 4.886, 25.852], [2.307, 4.882, 24.376], [8.398, 6.694, 21.611], [3.394, 0.058, 19.713], [0.864, 4.879, 25.898], [3.673, 1.382, 25.851], [8.923, 4.881, 25.849], [1.194, 6.631, 24.087], [0.994, 9.98, 20.827], [8.973, 3.129, 23.89], [6.116, 8.378, 25.896], [6.481, 2.952, 20.614], [6.445, 3.128, 24.087], [10.143, 0.503, 18.006], [4.971, 10.128, 25.477], [1.438, 3.005, 21.247], [7.779, 8.652, 22.316], [6.115, 1.379, 25.899], [6.062, 9.838, 19.377], [1.194, 3.129, 24.089], [1.194, 10.131, 24.088], [7.558, 4.879, 24.373], [10.291, 1.602, 21.846], [2.306, 1.38, 24.376], [4.834, 2.974, 22.008], [8.47, 10.063, 20.278], [7.556, 8.38, 24.373], [1.323, 10.459, 19.018], [7.93, 4.834, 22.278], [7.74, 1.141, 22.253], [3.722, 10.13, 23.892], [4.97, 6.628, 25.476], [6.443, 6.629, 24.086], [3.723, 6.632, 23.892], [5.062, 0.887, 21.848], [8.782, 2.634, 19.537], [0.865, 8.379, 25.9], [3.218, 6.872, 20.485], [4.93, 8.821, 21.774], [8.339, 10.121, 18.259], [10.321, 4.152, 21.24], [2.45, 1.447, 22.3], [0.865, 1.378, 25.9], [7.084, 4.184, 17.938], [6.115, 4.878, 25.898], [6.591, 6.937, 20.88], [4.149, 7.697, 13.862], [1.331, 2.667, 16.809], [0.996, 6.535, 17.247], [2.066, 4.913, 22.253], [3.805, 5.302, 17.467], [3.507, 3.112, 20.624], [4.769, 2.767, 18.345], [3.962, 4.224, 18.851], [1.141, 2.037, 19.402], [7.686, 2.795, 12.633], [4.461, 9.492, 18.479], [5.959, 4.142, 14.075], [7.773, 4.419, 13.639], [10.163, 7.869, 21.8], [9.984, 6.711, 18.29], [9.195, 2.481, 16.846], [6.308, 5.332, 12.118], [5.982, 6.571, 16.394], [2.354, 8.897, 18.194], [4.597, 10.225, 16.981], [5.246, 8.908, 13.54], [7.4, 7.26, 15.877], [0.011, 2.754, 17.847], [8.73, 6.446, 16.93], [10.325, 4.409, 18.255], [7.704, 8.875, 16.859], [7.12, 1.238, 17.917], [2.257, 4.57, 19.21], [4.396, 10.493, 13.945], [0.922, 6.784, 19.673], [7.09, 2.784, 18.864], [4.562, 7.74, 18.288], [9.802, 8.467, 18.384], [8.958, 6.215, 19.711]]}, "structure_after_r2SCAN": {"cell_angstrom": [10.5, 10.5, 31.0], "elements": "O Si O Si O O O O O O Si O Si O O O O Si O Si O O O Si O O Si O O O O Si Si Si O O Si O Si O O O O O O O Si Si Si O Si O Si Si O Si O O O O Si O Si Si O O O O O O Si O O Hf O O Hf Hf Hf Hf O Hf O O Hf O Hf Hf Hf Hf O Hf O O O Hf O O Hf Hf O O O O O O O O O O O Hf Hf O O O O O Hf O Hf Hf O Hf Hf O O O Hf O O O O O O O Hf O O O O O O O O O O O O O Tc O O Mo O Mo O Mo O O O O O Mo Mo Tc O O O O O O O Mo O O O", "tags": "011100111010010010100100011001100000111000110001110100000111101111111011211212222112122221111221122112222122121211212221211211122221121111121211111111111111111111111111111111111", "positions_angstrom": [[3.092, 1.121, 7.466], [9.948, 8.629, 11.38], [5.402, 5.856, 9.575], [4.387, 0.923, 12.71], [2.183, 6.984, 5.674], [3.866, 6.94, 7.715], [1.674, 2.411, 9.164], [10.084, 8.205, 9.805], [0.767, 1.385, 11.404], [9.058, 6.115, 8.384], [1.698, 0.09, 11.19], [5.565, 9.463, 7.307], [1.804, 0.98, 8.431], [0.055, 5.749, 10.386], [3.583, 2.873, 5.652], [0.832, 9.074, 6.313], [9.824, 3.104, 10.102], [8.568, 6.41, 6.873], [1.942, 10.349, 9.587], [7.041, 9.083, 7.869], [3.903, 4.361, 7.949], [9.828, 7.368, 12.375], [1.005, 6.893, 7.986], [4.42, 4.039, 6.434], [9.868, 6.897, 5.984], [5.93, 8.527, 11.925], [5.072, 3.885, 12.636], [9.535, 0.22, 5.305], [8.294, 2.97, 7.934], [7.496, 1.787, 10.035], [3.134, 0.254, 11.917], [8.001, 0.454, 5.838], [0.483, 0.132, 6.04], [3.167, 1.306, 5.861], [6.786, 10.088, 5.1], [8.024, 4.979, 6.251], [2.513, 5.114, 11.544], [7.538, 6.921, 10.703], [6.634, 5.563, 10.59], [7.524, 7.674, 7.115], [7.779, 2.079, 5.659], [0.487, 0.898, 7.486], [6.882, 9.081, 9.457], [9.371, 4.826, 12.647], [7.997, 10.326, 7.367], [5.934, 3.531, 6.641], [3.774, 6.914, 6.071], [8.337, 3.095, 9.518], [0.824, 2.718, 10.493], [0.793, 9.405, 11.806], [7.532, 3.424, 6.583], [3.8, 4.869, 12.459], [3.947, 5.738, 8.822], [5.308, 9.598, 5.71], [4.627, 8.132, 5.359], [0.841, 7.464, 6.462], [4.285, 0.281, 5.293], [8.474, 9.322, 11.516], [4.212, 2.43, 13.185], [8.664, 3.374, 14.911], [6.632, 2.002, 11.363], [4.343, 5.45, 5.607], [10.341, 6.741, 9.138], [7.22, 8.481, 10.899], [7.6, 4.436, 9.979], [1.463, 5.952, 12.463], [1.694, 3.747, 11.33], [2.891, 5.751, 10.07], [5.792, 0.715, 11.862], [1.712, 0.873, 5.228], [10.401, 5.91, 12.013], [5.481, 3.127, 11.193], [3.253, 2.064, 24.27], [4.358, 5.598, 22.043], [4.683, 3.809, 22.795], [8.453, 7.311, 26.224], [0.942, 5.708, 21.96], [9.75, 2.059, 25.853], [1.839, 7.312, 24.752], [4.502, 2.06, 25.854], [5.974, 9.06, 24.462], [9.202, 9.013, 22.251], [4.521, 4.111, 20.227], [8.502, 5.559, 24.267], [2.836, 9.102, 22.136], [8.453, 0.313, 26.224], [9.75, 5.559, 25.852], [9.751, 9.059, 25.853], [7.087, 0.31, 24.749], [2.101, 5.866, 18.83], [1.872, 7.339, 22.713], [8.299, 1.955, 22.034], [6.184, 7.964, 14.84], [8.502, 9.059, 24.267], [3.204, 7.313, 26.228], [6.047, 8.99, 21.795], [7.766, 5.869, 14.617], [3.204, 3.816, 26.228], [1.838, 3.813, 24.753], [7.916, 5.629, 21.974], [2.879, -0.997, 20.079], [0.394, 3.81, 26.275], [3.204, 0.313, 26.227], [8.454, 3.812, 26.225], [0.725, 5.562, 24.464], [0.461, 8.904, 21.156], [8.504, 2.06, 24.266], [5.647, 7.309, 26.272], [6.04, 1.914, 21.03], [5.975, 2.059, 24.464], [9.586, -0.397, 18.39], [4.501, 9.059, 25.854], [0.977, 1.944, 21.572], [7.303, 7.595, 22.686], [5.646, 0.31, 26.275], [5.559, 8.84, 19.737], [0.724, 2.06, 24.465], [0.725, 9.062, 24.464], [7.088, 3.81, 24.749], [9.809, 0.535, 22.2], [1.837, 0.311, 24.753], [4.402, 1.925, 22.401], [7.964, 9.029, 20.656], [7.087, 7.31, 24.749], [0.78, 9.418, 19.37], [7.469, 3.771, 22.652], [7.272, 0.067, 22.634], [3.253, 9.061, 24.269], [4.501, 5.559, 25.853], [5.974, 5.56, 24.462], [3.253, 5.563, 24.268], [4.583, -0.176, 22.233], [8.299, 1.628, 19.886], [0.396, 7.31, 26.276], [2.738, 5.872, 20.828], [4.451, 7.76, 22.145], [7.813, 9.181, 18.653], [9.859, 3.087, 21.604], [1.958, 0.374, 22.664], [0.396, 0.309, 26.277], [6.61, 3.215, 18.325], [5.646, 3.809, 26.275], [6.1, 5.866, 21.279], [3.749, 7.608, 13.568], [0.883, 1.611, 17.144], [0.477, 5.54, 17.616], [1.603, 3.876, 22.621], [3.256, 4.247, 17.889], [3.073, 2.03, 21.012], [4.328, 1.76, 18.783], [3.454, 3.186, 19.283], [0.689, 0.981, 19.74], [7.727, 2.567, 12.466], [3.961, 8.479, 18.823], [6.067, 3.832, 14.018], [7.882, 4.056, 13.607], [9.678, 6.802, 22.185], [9.467, 5.782, 18.633], [8.731, 1.572, 17.06], [6.279, 5.202, 12.132], [5.566, 5.689, 16.373], [1.874, 7.897, 18.516], [4.11, 9.241, 17.339], [5.121, 8.553, 13.583], [7.0, 6.49, 16.104], [-0.479, 1.723, 18.12], [8.199, 5.59, 17.297], [9.89, 3.344, 18.636], [7.205, 8.007, 17.183], [6.636, 0.294, 18.254], [1.765, 3.542, 19.732], [4.651, 10.309, 13.934], [0.427, 5.834, 20.023], [6.601, 1.81, 19.243], [4.072, 6.726, 18.589], [9.34, 7.554, 18.737], [8.476, 5.242, 20.061]]}, "run_times": ["melt and quench of 2 cells with the learned potential PET-MAD, 64 runs (177 atoms): 2,484 to 8,202 s each on 4 vCPUs (AMD EPYC, Intel Xeon).", "r²SCAN relaxation, 128 runs (177 atoms): 149 to 1,150 s each on 16 vCPUs (AMD EPYC, Intel Xeon).", "HSE06 single point, 4 runs (177 atoms): 838 to 1,922 s each on 16 vCPUs (AMD EPYC, Intel Xeon)."]}